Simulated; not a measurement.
{"formula": "CoAlF5", "space_group": "Immm", "property": "electric field gradients and quadrupole couplings", "method": {"name": "r²SCAN+U (U = 2.3 eV on Co)", "program": "dft", "known_error": "In our tests on 74 crystals, none a known magnet or with a U, 83 quadrupole couplings lay typically 10% from the measured ones, but small ones can be far off, and in four salts with nearly degenerate d orbitals Fe's Mössbauer splittings were mostly 1.6 to 3 times too large."}, "notes": ["The gradients are for atoms at rest. Vzz is the tensor's principal value of largest size. A coupling is the size of eQVzz/h, for the isotope's tabulated quadrupole moment Q (Stone, IAEA, INDC(NDS)-0833, 2021). A site's number counts its element's sites in the structure's order.", "The gradients are those of the magnetic state, whose order, uneven filling of the orbitals or slight distortion can give a site a gradient or an asymmetry that the structure's symmetry forbids. Where it makes a site's atoms differ, the largest is given. An NQR line leaves out the hyperfine field of that order, which would split it.", "The remaining notes are on the crystal's structure and ground state.", "In our tests on five chlorides and bromides, the gap in r²SCAN with a U was up to 1.5 eV too narrow. We have tested no fluoride, whose gap may be several eV too narrow.", "r²SCAN+U can choose the wrong magnetic order, or give one to a crystal that really has none."], "caution": "The crystal's structure or ground state is in some doubt; see the notes after the results.", "values": {"sites": {"Co": {"Vzz_1e21_V_per_m2": 8.98, "asymmetry": 0.73, "isotope": "59Co", "quadrupole_coupling_size_MHz": 91.2, "highest_NQR_line_MHz": 18.4}, "Al": {"Vzz_1e21_V_per_m2": -0.58, "asymmetry": 0.05, "Vzz_axis": "along c (towards a neighbouring F)", "isotope": "27Al", "quadrupole_coupling_size_MHz": 2.06, "highest_NQR_line_MHz": 0.618}, "F1": {"Vzz_1e21_V_per_m2": 11.4, "asymmetry": 0.24}, "F2": {"Vzz_1e21_V_per_m2": -8.38, "asymmetry": 0.3}, "F3": {"Vzz_1e21_V_per_m2": 12.0, "asymmetry": 0.21}}}, "structure": {"cell": {"a": 3.533, "b": 6.147, "c": 7.45}, "sites": [["Co", "2a", 0, 0, 0], ["Al", "2c", 0.5, 0.5, 0], ["F", "2d", 0.5, 0, 0.5], ["F", "4h", 0, 0.2968, 0.5], ["F", "4i", 0, 0, 0.2605]], "relaxed_in": "r²SCAN+U (U = 2.3 eV on Co)", "starting_structure": "a calculated one from the Materials Project"}, "ground_state": {"method": "r²SCAN+U", "program": "dft", "energy_above_hull_meV_per_atom": null, "magnetic_order": "antiferromagnetic"}, "notes_on_the_results": {"notes": ["By Löwdin's projections, Al's p orbital along the axis of Vzz holds 0.36 electrons, and the two across it 0.36 each on average. These counts move charge from anions to cations, so they compare only between sites with like neighbours, and to about 0.03 electron. In our tests an imbalance of under 0.2 electron followed the gradient poorly.", "The remaining notes are on the crystal's structure and ground state.", "The electrons with a U may settle in several states, and this is the lowest that a search found in this cell.", "The search for the ground state also went on from the structure and moments of another calculation of this crystal, which had ended lower than its usual starts, and whose times aren't counted here. That calculation began from the same starting structure."]}, "run_times": {"this_property": ["r²SCAN+U single point with electric field gradients (14 atoms, 243 k-points, spin-polarised): 16 s on 16 vCPUs (Intel Xeon).", "r²SCAN+U single point (14 atoms, 243 k-points, spin-polarised): 19 s on 16 vCPUs (Intel Xeon).", "Together these used 9.3 vCPU-minutes."]}}